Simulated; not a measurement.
{"formula": "SrAgBiCl6", "space_group": "P-31c", "property": "electric field gradients and quadrupole couplings", "method": {"name": "r²SCAN+rVV10", "program": "dft", "known_error": "In our tests on 74 crystals, 83 quadrupole couplings of various elements lay typically 10% from the measured ones, and within 25% four times in five, though small ones can be far off."}, "notes": ["The gradients are for atoms at rest. Vzz is the tensor's principal value of largest size. A coupling is the size of eQVzz/h, for the isotope's tabulated quadrupole moment Q (Stone, IAEA, INDC(NDS)-0833, 2021, and for Bi arXiv:2503.19488). The gradients are calculated with harder PAW data than usual, which can change the gradients at elements other than Bi by about a tenth.", "Spin–orbit coupling is left out, which can move the gradients at and beside Bi. In our tests it moved some heavy elements' by next to nothing, and Bi's in Bi₂Se₃ by over half.", "The remaining notes are on the crystal's structure and ground state.", "r²SCAN+rVV10 puts Cu's and Ag's filled d levels too high, so such a compound's gap is typically 1 to 2 eV too narrow, and can close.", "With spin–orbit coupling a gap in r²SCAN+rVV10 is usually too narrow, so it needn't be nearer the real one than the gap without."], "values": {"sites": {"Ag": {"Vzz_1e21_V_per_m2": 1.15, "asymmetry": 0.0}, "Sr": {"Vzz_1e21_V_per_m2": 2.53, "asymmetry": 0.0, "isotope": "87Sr", "quadrupole_coupling_size_MHz": 18.7, "highest_NQR_line_MHz": 3.11}, "Bi": {"Vzz_1e21_V_per_m2": 4.9, "asymmetry": 0.0, "Vzz_axis": "along c", "isotope": "209Bi", "quadrupole_coupling_size_MHz": 50.0, "highest_NQR_line_MHz": 8.34}, "Cl": {"Vzz_1e21_V_per_m2": 10.0, "asymmetry": 0.66, "isotope": "35Cl", "quadrupole_coupling_size_MHz": 19.9, "highest_NQR_line_MHz": 10.6}}}, "structure": {"cell": {"a": 7.089, "c": 11.678}, "sites": [["Ag", "2b", 0, 0, 0], ["Sr", "2c", "1/3", "2/3", 0.25], ["Bi", "2d", "2/3", "1/3", 0.25], ["Cl", "12i", 0.0179, 0.3428, 0.6208]], "relaxed_in": "r²SCAN+rVV10", "starting_structure": "a calculated one from the Alexandria database"}, "ground_state": {"method": "r²SCAN+rVV10", "program": "dft", "energy_above_hull_meV_per_atom": 52, "magnetic_order": "none"}, "notes_on_the_results": {"notes": ["By Löwdin's projections, Bi's p orbital along the axis of Vzz holds 0.59 electrons, and the two across it 0.61 each on average. These counts move charge from anions to cations, so they compare only between sites with like neighbours, and to about 0.03 electron. In our tests an imbalance of under 0.2 electron followed the gradient poorly."]}, "run_times": {"this_property": ["r²SCAN+rVV10 single point with electric field gradients (18 atoms, 81 k-points, 800 eV cutoff): 85 s on 4 vCPUs (Intel Xeon).", "r²SCAN+rVV10 single point (18 atoms, 81 k-points): 44 s on 4 vCPUs (Intel Xeon).", "Together these used 8.6 vCPU-minutes."]}}